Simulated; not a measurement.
{"material": "amorphous SiO₂/largely crystalline HfO₂ with an oxide layer of 50% Ra and 50% Zr", "family": "dipole layers between amorphous silica and largely crystalline hafnia", "design": {"dopant": "Zr", "codopant": "Ra", "share": 50}, "added_cations_1e14_per_cm2": {"Ra": 3.63, "Zr": 3.63}, "method": "Learned potentials made this structure. NEP89 quenched the two films, and PET-MAD relaxed them, and then, with every mass set to 25 u, melted the middle of the stack at 5000 K, held it at 3200 K for 4.5 ps, cooled it to 1400 K in 9 ps and then to 100 K, and relaxed it. r²SCAN at 500 eV (PAW, Γ point, dipole correction) then relaxed it for up to 12 steps, towards 0.12 eV/Å. Atoms tagged 0 stayed where the potentials put them, and those tagged 2 moved as one body. The undoped stacks' and crystalline oxides' values were calculated beforehand in the DFT code, with the same PAW files. A threshold shift is the vacuum step of a blank, which is the same stack with a layer of HfO₂, less this stack's.", "check_against_measurements": "This method missed its check: for six elements, differences between mean shifts were 0.32 V off, where 0.25 was allowed and predicting no change gives 0.44. That supports a large change's direction, and not its size. The other quantities are unchecked. No measured shift was compared for Ra. No measured shift was compared for Zr.", "limits": "There is no silicon channel, gate metal or fixed charge, and the layer was put at the interface by hand. The potentials have no explicit long-range electrostatics. PET-MAD's energies favour large dipoles more than r²SCAN's do, so it probably exaggerates differences between layers. The slab's free faces can set its gap. The melt's height is fixed by an assumed volume for each oxide, which the added thickness mostly repeats.", "note": "This is one small glass. Its step scatters from glass to glass by 0.6 to 1.2 V, depending on the layer, so only the mean of many is a prediction. A state's shares are as the DFT code divides it among the atoms, and another division would give other shares.", "zero_of_the_shifts": "The blank only adds HfO₂ to HfO₂, which should shift nothing, yet its vacuum step lies 0.26 ± 0.05 V from that of the stack with no layer, for an unknown cause. So the zero of these shifts is unsure by about that much, and those from the blank were mostly more negative than the measured ones.", "threshold_shift_of_all_cells_V": {"mean": -0.737, "standard_error": 0.071, "cells": 128, "mean_from_the_stack_with_no_layer": -0.472}, "r2SCAN": {"vacuum_step_hafnia_less_silica_eV": -1.22, "slab_gap_eV": 4.008, "highest_filled_state_shares": {"O": 0.95, "Si": 0.04, "Hf": 0.0, "Ra": 0.01, "Zr": 0.0}, "lowest_empty_state_shares": {"O": 0.45, "Si": 0.0, "Hf": 0.15, "Ra": 0.15, "Zr": 0.25}, "threshold_shift_V": -0.01, "largest_force_left_eV_per_angstrom": 0.082, "dopants": {"Ra": {"effective_coordination_number": 4.97, "oxygen_bond_angstrom": 2.728, "share_of_its_oxygens_on_Si": 0.24, "share_of_its_oxygens_on_Hf": 0.62}, "Zr": {"effective_coordination_number": 4.81, "oxygen_bond_angstrom": 2.062, "share_of_its_oxygens_on_Si": 0.12, "share_of_its_oxygens_on_Hf": 0.62}}, "Si_O_Si_bridges": 46, "oxygens_on_one_Si": 4, "O_O_bonds": 0}, "structure_from_the_learned_potentials": {"cell_angstrom": [10.5, 10.5, 30.0], "elements": "O Si O O Si Si O O O O O Si O Si O Si O O Si O O O O Si Si O Si O Si O Si O O O Si Si O O Si O O O Si O Si O Si Si Si O O O Si Si O O O Si O O O O O O O Si O O O O O O O O O Hf Hf O O O O O O O O Hf O O O O O O O Hf O O O O O O Hf Hf O O O O Hf O Hf Hf O O O Hf Hf O O O O Hf O O O Hf O Hf O O O Hf Hf Hf O Hf O Hf O Hf Hf Hf Hf O O Hf O Ra O O O Zr O O O O Ra O O O Ra Zr O Zr Zr Ra", "tags": "10000011001001100010110110111100101010111001000100110000111000100000101021221112222212211222121221111221111112211112122111212222222222111122111111111111111111111111", "positions_angstrom": [[8.413, 9.394, 9.761], [5.124, 1.172, 6.357], [5.323, 3.706, 8.695], [8.865, 1.651, 6.06], [7.66, 2.62, 6.579], [10.136, 1.412, 7.03], [7.821, 1.244, 12.487], [3.679, 0.638, 10.478], [8.237, 4.099, 6.326], [4.528, 6.225, 8.701], [0.139, 6.916, 19.037], [8.641, 9.618, 8.187], [7.549, 8.554, 5.335], [3.549, 1.227, 11.984], [2.977, 2.771, 12.088], [0.167, 6.698, 8.721], [8.772, 8.165, 7.485], [3.753, 8.69, 9.162], [2.886, 10.02, 9.566], [9.89, 0.076, 7.908], [9.694, 4.271, 10.227], [5.047, 1.184, 12.646], [0.75, 8.021, 7.925], [8.105, 6.67, 12.915], [1.224, 9.848, 12.125], [2.434, 0.303, 8.22], [7.266, 8.696, 10.673], [7.979, 7.688, 11.666], [2.219, 3.698, 10.97], [3.326, 4.42, 10.098], [5.025, 7.752, 8.745], [9.002, 6.321, 5.516], [6.233, 1.832, 10.42], [10.246, 2.674, 8.058], [9.426, 1.453, 12.106], [6.013, 2.256, 8.892], [10.245, 0.015, 12.258], [3.163, 4.462, 7.297], [10.225, 2.83, 9.679], [1.281, 4.849, 11.701], [6.404, 9.84, 11.422], [3.552, 1.296, 5.976], [1.809, 5.321, 6.995], [2.45, 0.308, 12.782], [9.44, 5.14, 6.545], [1.423, 5.681, 8.548], [2.34, 0.419, 6.611], [10.292, 5.421, 11.194], [8.935, 7.883, 5.876], [7.305, 10.165, 7.462], [1.66, 9.586, 10.569], [10.122, 2.585, 12.944], [4.047, 4.688, 8.689], [1.264, 8.144, 6.376], [5.156, 1.198, 7.995], [0.493, 4.634, 6.275], [6.225, 7.858, 9.79], [6.424, 0.92, 11.746], [9.407, 1.697, 10.466], [9.471, 5.82, 8.022], [0.996, 1.225, 6.205], [10.416, 8.448, 5.472], [9.461, 5.742, 12.539], [2.024, 6.709, 6.129], [6.22, 2.295, 5.867], [6.49, 9.203, 6.414], [7.465, 2.416, 8.183], [5.609, 8.139, 7.269], [10.407, 6.796, 10.312], [2.268, 9.375, 6.088], [1.303, 2.725, 10.087], [5.518, 10.246, 5.679], [4.386, 5.08, 24.615], [2.626, 3.291, 19.014], [6.871, 10.329, 22.847], [8.346, 3.33, 24.234], [9.283, 6.868, 20.557], [5.532, 3.329, 19.026], [3.039, 5.11, 20.747], [1.621, 3.326, 22.848], [4.388, 8.578, 24.612], [6.868, 3.33, 22.852], [9.593, 3.338, 22.647], [4.389, 1.579, 24.612], [5.451, 6.444, 18.876], [5.756, 5.08, 23.142], [4.346, 10.331, 22.655], [5.534, 5.06, 21.028], [4.178, 7.872, 16.228], [1.621, 6.826, 22.851], [1.946, 1.574, 24.662], [9.641, 1.581, 24.6], [8.188, 5.066, 20.8], [0.507, 5.077, 23.134], [6.81, 5.839, 13.24], [7.2, 8.58, 24.663], [1.945, 5.074, 24.664], [8.158, 1.583, 20.812], [0.218, 1.563, 20.963], [5.416, 8.579, 20.94], [1.505, 1.583, 19.36], [0.51, 8.575, 23.131], [4.342, 6.832, 22.656], [8.044, 3.29, 18.771], [8.21, 8.519, 20.338], [8.197, 6.249, 18.468], [6.722, 1.598, 19.346], [3.006, 1.556, 20.797], [9.814, 6.478, 17.147], [0.511, 1.576, 23.131], [7.201, 1.578, 24.662], [2.981, 8.53, 20.606], [0.664, 6.814, 15.447], [9.239, 10.245, 20.521], [4.08, 3.312, 20.545], [1.946, 8.577, 24.662], [0.706, 1.657, 17.337], [6.87, 6.829, 22.852], [1.623, 10.327, 22.846], [1.519, 5.02, 19.364], [0.916, 5.131, 17.378], [2.718, 6.712, 18.774], [9.639, 5.082, 24.608], [9.283, 3.306, 20.654], [9.641, 8.578, 24.603], [8.347, 6.828, 24.235], [4.341, 3.335, 22.657], [9.594, 6.83, 22.646], [7.199, 5.079, 24.665], [3.091, 3.325, 24.241], [8.347, 10.328, 24.232], [5.758, 1.579, 23.14], [9.597, 10.33, 22.646], [3.093, 10.325, 24.238], [0.204, 8.577, 20.986], [6.739, 4.994, 19.377], [8.737, 1.623, 16.481], [4.222, 6.849, 20.488], [3.093, 6.825, 24.241], [5.759, 8.58, 23.14], [4.164, 10.296, 20.493], [3.258, 5.255, 15.547], [0.24, 5.092, 20.981], [1.513, 8.597, 19.249], [8.566, 7.61, 14.171], [1.015, 4.102, 14.403], [0.091, 3.351, 19.141], [5.52, 1.583, 21.003], [8.162, 0.211, 18.676], [2.588, 6.751, 16.62], [0.139, 10.229, 19.022], [2.67, 10.406, 18.915], [0.25, 10.238, 15.299], [9.241, 8.456, 16.704], [2.977, 10.364, 16.06], [1.547, 8.569, 17.217], [9.066, 4.785, 16.248], [5.354, 0.192, 18.848], [5.769, 5.666, 15.437], [9.56, 3.172, 17.315], [1.145, 8.536, 13.063], [10.333, 8.42, 14.603], [9.815, 0.032, 17.067], [6.639, 8.595, 17.967]]}, "structure_after_r2SCAN": {"cell_angstrom": [10.5, 10.5, 30.0], "elements": "O Si O O Si Si O O O O O Si O Si O Si O O Si O O O O Si Si O Si O Si O Si O O O Si Si O O Si O O O Si O Si O Si Si Si O O O Si Si O O O Si O O O O O O O Si O O O O O O O O O Hf Hf O O O O O O O O Hf O O O O O O O Hf O O O O O O Hf Hf O O O O Hf O Hf Hf O O O Hf Hf O O O O Hf O O O Hf O Hf O O O Hf Hf Hf O Hf O Hf O Hf Hf Hf Hf O O Hf O Ra O O O Zr O O O O Ra O O O Ra Zr O Zr Zr Ra", "tags": "10000011001001100010110110111100101010111001000100110000111000100000101021221112222212211222121221111221111112211112122111212222222222111122111111111111111111111111", "positions_angstrom": [[8.406, 9.394, 9.756], [5.124, 1.172, 6.357], [5.323, 3.706, 8.695], [8.865, 1.651, 6.06], [7.66, 2.62, 6.579], [10.136, 1.412, 7.03], [7.813, 1.236, 12.486], [3.68, 0.62, 10.473], [8.237, 4.099, 6.326], [4.528, 6.225, 8.701], [0.265, 6.68, 19.124], [8.641, 9.618, 8.187], [7.549, 8.554, 5.335], [3.542, 1.186, 11.985], [2.983, 2.734, 12.089], [0.167, 6.698, 8.721], [8.772, 8.165, 7.485], [3.753, 8.69, 9.162], [2.875, 10.01, 9.568], [9.89, 0.076, 7.908], [9.72, 4.266, 10.213], [5.046, 1.168, 12.64], [0.75, 8.021, 7.925], [8.146, 6.632, 12.883], [1.206, 9.82, 12.124], [2.434, 0.303, 8.22], [7.272, 8.683, 10.676], [8.013, 7.695, 11.668], [2.223, 3.655, 10.967], [3.321, 4.378, 10.082], [5.025, 7.752, 8.745], [9.002, 6.321, 5.516], [6.228, 1.812, 10.412], [10.246, 2.674, 8.058], [9.414, 1.45, 12.082], [6.013, 2.256, 8.892], [10.254, 0.032, 12.236], [3.163, 4.462, 7.297], [10.224, 2.812, 9.682], [1.314, 4.831, 11.677], [6.406, 9.823, 11.425], [3.552, 1.296, 5.976], [1.809, 5.321, 6.995], [2.457, 0.251, 12.777], [9.44, 5.14, 6.545], [1.423, 5.681, 8.548], [2.34, 0.419, 6.611], [10.334, 5.405, 11.182], [8.935, 7.883, 5.876], [7.305, 10.165, 7.462], [1.649, 9.572, 10.56], [10.112, 2.601, 12.883], [4.047, 4.688, 8.689], [1.264, 8.144, 6.376], [5.156, 1.198, 7.995], [0.493, 4.634, 6.275], [6.227, 7.849, 9.789], [6.421, 0.904, 11.743], [9.37, 1.689, 10.441], [9.471, 5.82, 8.022], [0.996, 1.225, 6.205], [10.416, 8.448, 5.472], [9.526, 5.741, 12.53], [2.024, 6.709, 6.129], [6.22, 2.295, 5.867], [6.49, 9.203, 6.414], [7.465, 2.416, 8.183], [5.609, 8.139, 7.269], [10.426, 6.79, 10.308], [2.268, 9.375, 6.088], [1.297, 2.675, 10.102], [5.518, 10.246, 5.679], [4.492, 4.822, 24.69], [2.752, 3.057, 19.099], [6.976, 10.071, 22.923], [8.451, 3.072, 24.31], [9.385, 6.619, 20.625], [5.662, 3.071, 19.109], [3.155, 4.86, 20.833], [1.726, 3.068, 22.924], [4.494, 8.32, 24.687], [6.973, 3.072, 22.927], [9.698, 3.08, 22.722], [4.494, 1.321, 24.688], [5.555, 6.166, 18.943], [5.861, 4.822, 23.217], [4.451, 10.073, 22.73], [5.654, 4.802, 21.104], [4.256, 7.686, 16.306], [1.726, 6.568, 22.926], [2.052, 1.316, 24.738], [9.746, 1.324, 24.676], [8.293, 4.813, 20.902], [0.613, 4.819, 23.209], [6.882, 5.744, 13.139], [7.306, 8.323, 24.738], [2.051, 4.816, 24.739], [8.273, 1.336, 20.905], [0.337, 1.315, 21.041], [5.535, 8.325, 21.005], [1.626, 1.338, 19.44], [0.616, 8.317, 23.207], [4.448, 6.574, 22.732], [8.187, 3.055, 18.861], [8.332, 8.281, 20.454], [8.345, 6.038, 18.615], [6.848, 1.346, 19.426], [3.129, 1.313, 20.871], [9.936, 6.295, 17.236], [0.616, 1.318, 23.206], [7.307, 1.32, 24.737], [3.103, 8.277, 20.682], [0.753, 6.643, 15.489], [9.347, 9.997, 20.596], [4.205, 3.066, 20.616], [2.052, 8.32, 24.738], [0.843, 1.41, 17.423], [6.975, 6.571, 22.928], [1.729, 10.069, 22.921], [1.642, 4.781, 19.44], [1.002, 4.894, 17.449], [2.842, 6.462, 18.866], [9.744, 4.824, 24.683], [9.399, 3.061, 20.728], [9.746, 8.32, 24.678], [8.452, 6.57, 24.311], [4.446, 3.077, 22.732], [9.699, 6.572, 22.722], [7.304, 4.821, 24.74], [3.197, 3.067, 24.316], [8.452, 10.07, 24.308], [5.863, 1.321, 23.216], [9.702, 10.072, 22.722], [3.198, 10.068, 24.314], [0.324, 8.331, 21.069], [6.862, 4.753, 19.453], [8.865, 1.449, 16.568], [4.339, 6.597, 20.55], [3.198, 6.567, 24.316], [5.864, 8.322, 23.216], [4.29, 10.048, 20.555], [3.32, 5.07, 15.57], [0.356, 4.84, 21.058], [1.626, 8.358, 19.334], [8.578, 7.522, 14.185], [1.014, 4.102, 14.392], [0.223, 3.105, 19.223], [5.642, 1.324, 21.086], [8.288, -0.024, 18.749], [2.716, 6.541, 16.696], [0.251, 9.982, 19.101], [2.782, 10.156, 19.009], [0.334, 10.016, 15.385], [9.331, 8.246, 16.774], [3.076, 10.162, 16.218], [1.626, 8.313, 17.313], [9.13, 4.618, 16.357], [5.47, -0.031, 18.914], [5.861, 5.422, 15.333], [9.713, 2.994, 17.388], [1.092, 8.487, 13.026], [10.389, 8.237, 14.653], [9.917, -0.171, 17.157], [6.749, 8.325, 18.048]]}, "run_times": ["melt and quench of 2 cells with the learned potential PET-MAD, 64 runs (164 atoms): 1,951 to 5,797 s each on 4 vCPUs (AMD EPYC, Intel Xeon).", "r²SCAN relaxation, 128 runs (164 atoms): 260 to 1,866 s each on 16 vCPUs (AMD EPYC, Intel Xeon).", "HSE06 single point, 4 runs (164 atoms): 632 to 1,075 s each on 16 vCPUs (AMD EPYC, Intel Xeon)."]}